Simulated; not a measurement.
{"property": "energy of a planar fault", "host": "GaN", "host_structure": "wurtzite", "fault": "I1 stacking fault on (0 0 0 1)", "condition": "−2% of biaxial strain", "series": ["The I1 stacking fault on (0 0 0 1) in wurtzite GaN, by biaxial strain"], "definition": "The energy is the excess over the perfect crystal, for each unit of the fault's area. The strain lies in the fault's plane, and the crystal is free along the normal.", "method": "r²SCAN, with plane waves and PAW, in a periodic cell of 38 atoms with no vacuum, and one fault in its 50 Å. The stacking defines the structure, so none was searched for. The atoms and the cell relaxed along the normal, keeping the threefold symmetry. The plane waves faded out smoothly about a cutoff of 510 eV, with Gaussian smearing of 0.01 eV, and energies are taken to zero width. It was relaxed on 9×9×1 k-points, and its energy is on 15×15×1. The DFT code's search for lower electronic states ran on each final structure, and included magnetic ones. HSE06, PBEsol and LDA repeated it as single points on r²SCAN's structures, at 480, 480 and 480 eV. The structures were scaled by 1.000 for PBEsol and 0.991 for LDA, which brings the pure host to that functional's own volume. HSE06 took the coarser mesh, and its energies add r²SCAN's change from that to the finer one. TASK gave band edges alone. There is no spin–orbit coupling, and no vibration or temperature. Neighbours are listed out to 2.37 Å, or to 1.22 times the nearest one's distance if that is more.", "known_errors": "Against measured intrinsic, I2 and single Shockley faults in 20 semiconductors, the median error was 10% (6 mJ/m²) in r²SCAN, 11% in HSE06, 18% in PBEsol and 29% in LDA. r²SCAN missed by a factor of 1.7 to 4.6 in ZnO, where it was low, and in GaN, InN, BeO, ZnS and ZnSe, where it was high. Other stackings' energies weren't checked. Cells half as long again moved 14 faults' energies by 1.2 mJ/m² (0.5%) on average, and at most by 9 (2.5%). The effect of strain or of carriers hasn't been checked against measurements.", "fault_energy_mJ_per_m2": {"r2SCAN": 22.2, "HSE06": 29.4, "PBEsol": 18.6, "LDA": 17.8}, "agreement": "The methods agree on the sign. They span 11.6, or 53% of their mean size.", "band_edges": {"about": "These are one-electron levels of the repeated cell, with no exciton. Each shift is from the perfect crystal's edge, aligned by the atoms' potentials midway between faults, and a narrowing over the gap means that the bands overlap. r²SCAN looked for the edges at the crystal's valleys and along lines of the plane's zone, and the other functionals took its best k-points, which are in the cell's first two reciprocal vectors. A share is a level's within 5 Å of a fault's middle, where 21% of the atoms lie. A level that the fault binds weakly or repels depends on the faults' spacing, and on the field that their steps of potential leave between them. A shift away from the gap comes from the repetition, and a lone fault has none. Against 12 measured falls of an exciton's energy at stacking faults, HSE06's narrowing had a median error of 23% (0.03 eV). It was within 15% for six of seven faults in 4H-SiC and 78% too large for the (4,1) fault, and 31 to 52% too small in GaN, ZnO and GaAs. Other boundaries' levels weren't checked. Cells half as long again moved five narrowings by 0.02 eV (14%) on average, and more than doubled 3C-SiC's, which is polar.", "HSE06": {"perfect_gap_eV": 3.307, "narrowing_eV": 0.018, "last_filled_level": {"shift_eV": 0.007, "share_near_a_fault": 0.22, "k_in_the_plane": [0.0, 0.0]}, "first_empty_level": {"shift_eV": -0.011, "share_near_a_fault": 0.24, "k_in_the_plane": [0.0, 0.0]}}, "r2SCAN": {"perfect_gap_eV": 2.44, "narrowing_eV": 0.017, "last_filled_level": {"shift_eV": 0.007, "share_near_a_fault": 0.22, "k_in_the_plane": [0.0, 0.0]}, "first_empty_level": {"shift_eV": -0.01, "share_near_a_fault": 0.24, "k_in_the_plane": [0.0, 0.0]}}, "TASK": {"perfect_gap_eV": 3.169, "narrowing_eV": 0.022, "last_filled_level": {"shift_eV": 0.009, "share_near_a_fault": 0.22, "k_in_the_plane": [0.0, 0.0]}, "first_empty_level": {"shift_eV": -0.013, "share_near_a_fault": 0.25, "k_in_the_plane": [0.0, 0.0]}}, "agreement_on_the_narrowing": "The methods agree on the sign. They span 0.005, or 26% of their mean size."}, "rise_in_an_electron's_potential_energy_across_the_fault_towards_the_cation_face_eV": {"r2SCAN": -0.067, "HSE06": -0.072, "PBEsol": -0.063, "LDA": -0.061}, "at_the_fault_r2SCAN": {"energy_for_each_cell_of_the_plane_meV": 11.7, "area_of_that_cell_ang2": 8.43, "on_the_coarser_mesh_mJ_per_m2": 22.2, "expansion_along_the_normal_ang": 0.003, "layers_by_cubic_or_hexagonal_stacking": "hhhhhhhhhchhhhhhhhh", "nearest_inequivalent_atoms": [{"element": "N", "height_ang": -4.26, "stacking": "hexagonal", "neighbours_ang": "3 Ga at 1.923, 1 Ga at 1.945", "bader_charge_e": -1.68}, {"element": "Ga", "height_ang": -3.59, "stacking": "hexagonal", "neighbours_ang": "3 N at 1.923, 1 N at 1.945", "bader_charge_e": 1.68}, {"element": "N", "height_ang": -1.65, "stacking": "hexagonal", "neighbours_ang": "3 Ga at 1.922, 1 Ga at 1.945", "bader_charge_e": -1.67}, {"element": "Ga", "height_ang": -0.97, "stacking": "cubic", "neighbours_ang": "3 N at 1.922, 1 N at 1.946", "bader_charge_e": 1.67}, {"element": "N", "height_ang": 0.97, "stacking": "cubic", "neighbours_ang": "3 Ga at 1.923, 1 Ga at 1.946", "bader_charge_e": -1.67}, {"element": "Ga", "height_ang": 1.65, "stacking": "hexagonal", "neighbours_ang": "3 N at 1.923, 1 N at 1.945", "bader_charge_e": 1.67}, {"element": "N", "height_ang": 3.59, "stacking": "hexagonal", "neighbours_ang": "3 Ga at 1.923, 1 Ga at 1.945", "bader_charge_e": -1.68}, {"element": "Ga", "height_ang": 4.26, "stacking": "hexagonal", "neighbours_ang": "3 N at 1.923, 1 N at 1.945", "bader_charge_e": 1.68}]}, "perfect_crystal_r2SCAN": {"space_group": "P6_3mc (186)", "unstrained_cell_to_which_the_indices_refer": {"a_ang": 3.184, "b_ang": 3.184, "c_ang": 5.184, "alpha": 90.0, "beta": 90.0, "gamma": 120.0}, "bulk_modulus_at_fixed_shape_and_sites_GPa": 197, "unstrained_gap_eV": 2.37, "stress_xx_yy_zz_GPa_tension_positive": [-9.7, -9.7, 0.0], "atoms": [{"element": "N", "neighbours_ang": "3 Ga at 1.922, 1 Ga at 1.945", "bader_charge_e": -1.68}, {"element": "Ga", "neighbours_ang": "3 N at 1.922, 1 N at 1.945", "bader_charge_e": 1.68}]}, "structure_r2SCAN": {"space_group": "R3m (160)", "cell_ang": [[3.12, 0.0, 0.0], [1.56, 2.702, 0.0], [-1.56, 0.901, 49.726]], "atoms_ang": ["Ga 0.000 0.000 -0.001", "N 1.560 2.702 1.944", "Ga 1.560 0.901 2.616", "N 1.560 0.901 4.561", "Ga 1.560 2.702 5.233", "N 1.560 2.702 7.178", "Ga 1.560 0.901 7.850", "N 1.560 0.901 9.795", "Ga 1.560 2.702 10.467", "N 1.560 2.702 12.412", "Ga 1.560 0.901 13.084", "N 1.560 0.901 15.029", "Ga 1.560 2.702 15.701", "N 1.560 2.702 17.646", "Ga 1.560 0.901 18.318", "N 1.560 0.901 20.263", "Ga 1.560 2.702 20.935", "N 1.560 2.702 22.881", "Ga 1.560 0.901 23.551", "N 1.560 0.901 25.498", "Ga 0.000 1.801 26.171", "N 0.000 1.801 28.116", "Ga 1.560 0.901 28.788", "N 1.560 0.901 30.733", "Ga 0.000 1.801 31.405", "N 0.000 1.801 33.350", "Ga 1.560 0.901 34.022", "N 1.560 0.901 35.967", "Ga 0.000 1.801 36.639", "N 0.000 1.801 38.584", "Ga 1.560 0.901 39.256", "N 1.560 0.901 41.201", "Ga 0.000 1.801 41.873", "N 0.000 1.801 43.818", "Ga 1.560 0.901 44.490", "N 1.560 0.901 46.436", "Ga 0.000 1.801 47.107", "N 0.000 1.801 49.053"]}, "run_times": ["r²SCAN relaxation of the perfect crystal, in the DFT code (4 atoms): 12 s on 8 vCPUs (AMD EPYC).", "r²SCAN relaxation of a fault, with single points of it and of the perfect crystal, in the DFT code (38 atoms): 162 s on 16 vCPUs (AMD EPYC).", "HSE06 single points on r²SCAN's structures, in the DFT code (40 atoms): 25 s on one H200.", "PBEsol search for the perfect crystal's volume, in the DFT code (4 atoms): 4 s on 8 vCPUs (AMD EPYC).", "PBEsol single points on r²SCAN's structures, in the DFT code (38 atoms): 84 s on 16 vCPUs (AMD EPYC).", "LDA search for the perfect crystal's volume, in the DFT code (4 atoms): 4 s on 8 vCPUs (AMD EPYC).", "LDA single points on r²SCAN's structures, in the DFT code (38 atoms): 83 s on 16 vCPUs (AMD EPYC).", "TASK single points on r²SCAN's structures, in the DFT code (38 atoms): 140 s on 16 vCPUs (AMD EPYC)."]}